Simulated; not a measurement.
{"series": "Capture at the levels of Ru_C in diamond", "what_changes": "the charge", "about": "These values are gathered from the members' own records, and the series may have further members that aren't given here. A pair of members is compared in the methods that have both. The methods disagree on it if two put it in opposite orders, each by more than any stated margin, and it's otherwise too close to tell if one is within that margin. Signs are counted likewise. A percentage is null where the mean size is within the margin. Agreement between methods doesn't show that they're right.", "quantities": [{"quantity": "the level above the valence band, in eV", "methods_and_checks": ["DFT, in supercells of 120 to 224 sites, with the screened hybrid HSE06, r²SCAN with 1/ε∞ of exact exchange (DD-r²SCAN), the middle-range hybrid HISS and plain r²SCAN. Each has its own band edges and its own curves, along the line between the two charges' minima. A small v is a vacancy. HSE06's levels passed their lab check, missing 55 measured ones, mostly in Si, Ge and GaN, by 0.13 eV on average (10% of the gap), while HISS's and r²SCAN's failed it. HSE06's differences within a host missed by 0.14 eV, nearly their own mean size, its only three in oxides were about 0.4 eV too shallow, and no gate oxide or silicon nitride was checked."], "members": [{"member": "(+1/0)", "note": "It's outside the gap in r²SCAN.", "HSE06": 0.09, "DD-r²SCAN": 0.23, "HISS": 0.42, "r²SCAN": -0.31}, {"member": "(0/-1)", "note": "It's outside the gap in r²SCAN.", "HSE06": 4.91, "DD-r²SCAN": 5.07, "HISS": 5.35, "r²SCAN": 4.39}], "agreement": {"margin": 0.03, "all methods": {"on_each_member's_sign": {"agree": 1, "disagree": 1}, "on_each_pair's_order": {"agree": 1, "disagree": 0}}, "DD-r²SCAN against HSE06": {"on_each_member's_sign": {"agree": 2, "disagree": 0}, "on_each_pair's_order": {"agree": 1, "disagree": 0}, "mean_difference": 0.15, "mean_absolute_difference_as_percent_of_the_mean_size": 6.0, "mean_absolute_difference_in_changes_between_members_as_percent_of_their_mean_size": 0.4}, "HISS against HSE06": {"on_each_member's_sign": {"agree": 2, "disagree": 0}, "on_each_pair's_order": {"agree": 1, "disagree": 0}, "mean_difference": 0.385, "mean_absolute_difference_as_percent_of_the_mean_size": 15.4, "mean_absolute_difference_in_changes_between_members_as_percent_of_their_mean_size": 2.3}, "r²SCAN against HSE06": {"on_each_member's_sign": {"agree": 1, "disagree": 1}, "on_each_pair's_order": {"agree": 1, "disagree": 0}, "mean_difference": -0.46, "mean_absolute_difference_as_percent_of_the_mean_size": 18.4, "mean_absolute_difference_in_changes_between_members_as_percent_of_their_mean_size": 2.5}}}, {"quantity": "the mean of the two charges' relaxation energies, in eV", "methods_and_checks": ["DFT, in supercells of 120 to 224 sites, with the screened hybrid HSE06, r²SCAN with 1/ε∞ of exact exchange (DD-r²SCAN), the middle-range hybrid HISS and plain r²SCAN. Each has its own band edges and its own curves, along the line between the two charges' minima. A small v is a vacancy. These missed their lab check: 20 in HSE06, mostly in GaN, were too large by 0.17 eV on average (53% of their mean), as an offset and not a factor, though changes within a host were good to 28%."], "members": [{"member": "(+1/0)", "HSE06": 0.06, "DD-r²SCAN": 0.06, "HISS": 0.05, "r²SCAN": 0.06}, {"member": "(0/-1)", "HSE06": 0.31, "DD-r²SCAN": 0.32, "HISS": 0.35, "r²SCAN": 0.23}], "agreement": {"margin": 0.03, "all methods": {"on_each_member's_sign": {"agree": 2, "disagree": 0}, "on_each_pair's_order": {"agree": 1, "disagree": 0}}, "DD-r²SCAN against HSE06": {"on_each_member's_sign": {"agree": 2, "disagree": 0}, "on_each_pair's_order": {"agree": 1, "disagree": 0}, "mean_difference": 0.005, "mean_absolute_difference_as_percent_of_the_mean_size": 2.7, "mean_absolute_difference_in_changes_between_members_as_percent_of_their_mean_size": 4.0}, "HISS against HSE06": {"on_each_member's_sign": {"agree": 2, "disagree": 0}, "on_each_pair's_order": {"agree": 1, "disagree": 0}, "mean_difference": 0.015, "mean_absolute_difference_as_percent_of_the_mean_size": 13.5, "mean_absolute_difference_in_changes_between_members_as_percent_of_their_mean_size": 20.0}, "r²SCAN against HSE06": {"on_each_member's_sign": {"agree": 2, "disagree": 0}, "on_each_pair's_order": {"agree": 1, "disagree": 0}, "mean_difference": -0.04, "mean_absolute_difference_as_percent_of_the_mean_size": 21.6, "mean_absolute_difference_in_changes_between_members_as_percent_of_their_mean_size": 32.0}}}]}